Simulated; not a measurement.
{"formula": "LaGeSi", "space_group": "Imma", "property": "plasma frequency and Fermi velocity", "method": {"name": "r²SCAN", "program": "The DFT code and BoltzTraP2 26.3.1", "known_error": "In our tests on 28 metals, its plasma frequencies missed the measured ones by 13% in the median and were mostly too high, most of all in the magnets Fe and FeSn, at 1.7 and 2.6 times the measured."}, "notes": ["BoltzTraP2 interpolated the bands from 605 irreducible k-points. The sums over the Fermi surface are at 300 K, without spin–orbit coupling. The plasma frequency is Drude's, unscreened. All electrons are taken to have one mean free path λ, which isn't calculated. Correlations that make electrons heavier are left out."], "structure": {"cell": {"a": 4.327, "b": 4.47, "c": 14.213}, "sites": [["La", "4e", 0, 0.25, 0.1267], ["Ge", "4e", 0, 0.25, 0.5436], ["Si", "4e", 0, 0.25, 0.713]], "relaxed_in": "r²SCAN", "starting_structure": "a calculated one from the Open Quantum Materials Database"}, "values": {"plasma_frequency_eV": 4.65, "rms_fermi_velocity_1e5_m_per_s": 6.36, "resistivity_times_mean_free_path_1e-16_ohm_m2": 15.4, "lowest_plasma_frequency_eV": 4.55, "highest_plasma_frequency_eV": 4.76, "resistivity_times_mean_free_path_along_best_axis_1e-16_ohm_m2": 14.7, "resistivity_times_mean_free_path_along_worst_axis_1e-16_ohm_m2": 16.4}, "ground_state": {"method": "r²SCAN", "program": "dft", "energy_above_hull_meV_per_atom": 17, "magnetic_order": "none"}, "notes_on_the_results": {"notes": ["The plasma frequency is 4.76 eV along a, 4.64 along b and 4.55 along c, with a root mean square of 4.65. On their own k-mesh, these sums have 0.47 states per eV and atom at the Fermi level.", "The resistivity times λ is 14.7 × 10⁻¹⁶ Ω m² along b, 15.1 along a and 16.4 along c, with a harmonic mean of 15.4."]}, "run_times": {"this_property": ["r²SCAN single point with band energies (6 atoms, 336 k-points, bands at 110 k-points): 13 s on 4 vCPUs (AMD EPYC).", "r²SCAN single point with band energies, 4 runs (6 atoms, 336 k-points): from 9 s (bands at 278 k-points) to 13 s (bands at 605 k-points) on 16 vCPUs, summing to 41 s.", "BoltzTraP2, band interpolation and Boltzmann transport, 3 runs (6 atoms, 4 bands): from 6 s (278 irreducible k-points) to 8 s (605 irreducible k-points) on 4 vCPUs (Intel Xeon), summing to 21 s.", "Together these used 13 vCPU-minutes."]}}